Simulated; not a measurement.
{"material": "amorphous Si₇₁P₁₈Ge₁₁ oxide", "nominal_atomic_percent": {"Ge": 3.56, "O": 67.64, "P": 5.83, "Si": 22.98}, "how_its_cells_were_made": "The learned potential PET-MAD-S 1.6 cooled 6 melts of about 101 atoms (starting temperature 4100 to 4500 K) at 89 to 99 K/ps, with its pressure corrected to DFT's, to 45% of their starting temperature, and then to 300 K in a few ps. VASP, in r²SCAN+rVV10 without spin, then relaxed each glass's atoms and volume at 0 K. Springs kept the hot anions from pairing. So fast a quench leaves more disorder than a real glass has, and the composition may really crystallise or unmix.", "cell": "Number 3 of 6. One cell's values scatter about the glass's.", "atoms_in_the_cell": {"Ge": 4, "O": 69, "P": 6, "Si": 23}, "structure": {"method": "A learned potential's quench, last relaxed in r²SCAN+rVV10 by our DFT code.", "cubic_cell_side_angstrom": 11.408, "positions_angstrom": {"Ge": [[9.57, 11.11, 4.46], [10.7, 7.12, 10.17], [2.89, 0.09, 1.83], [4.18, 8.78, 6.69]], "O": [[0.56, 8.32, 6.23], [6.85, 6.67, 2.28], [4.47, 6.69, 0.23], [4.89, 5.17, 2.07], [10.71, 7.43, 8.47], [1.96, 1.49, 3.69], [4.61, 5.64, 4.5], [4.85, 9.43, 10.35], [6.74, 1.21, 2.45], [7.98, 10.65, 3.5], [1.48, 10.72, 5.33], [3.26, 4.43, 7.7], [5.5, 8.99, 7.83], [11.33, 4.44, 0.53], [4.97, 4.57, 10.57], [6.04, 3.64, 3.8], [4.47, 2.29, 9.63], [4.49, 10.66, 6.0], [3.59, 10.05, 0.95], [3.4, 6.27, 9.49], [10.6, 9.96, 1.66], [1.7, 0.96, 0.8], [0.33, 7.91, 2.83], [0.83, 6.69, 10.92], [10.14, 8.56, 10.89], [9.76, 3.38, 8.97], [0.85, 3.44, 8.02], [1.6, 5.84, 2.01], [9.15, 7.88, 2.28], [10.99, 0.57, 3.91], [7.02, 10.45, 9.46], [9.57, 5.87, 10.6], [4.16, 7.49, 2.7], [2.23, 6.81, 4.37], [5.71, 8.58, 1.13], [3.89, 7.0, 7.07], [1.4, 6.22, 7.61], [4.73, 11.4, 8.58], [2.67, 9.4, 7.33], [4.42, 8.32, 5.03], [6.23, 0.5, 4.8], [8.24, 1.36, 9.77], [8.52, 1.39, 4.31], [1.7, 10.6, 2.76], [2.5, 0.41, 9.84], [4.12, 1.35, 1.59], [2.63, 4.85, 11.35], [2.12, 3.23, 5.67], [10.19, 9.45, 4.2], [8.87, 6.15, 4.2], [8.98, 10.82, 11.27], [6.11, 2.31, 0.23], [0.28, 1.85, 10.05], [11.32, 5.57, 3.98], [8.9, 3.43, 11.38], [7.01, 3.52, 9.51], [10.42, 6.26, 6.18], [4.09, 1.56, 5.11], [5.87, 11.03, 0.59], [0.23, 10.74, 10.76], [9.44, 10.97, 6.19], [0.33, 10.47, 7.63], [3.52, 3.64, 3.48], [2.9, 1.79, 7.67], [10.68, 1.39, 7.6], [9.46, 10.69, 8.73], [9.09, 5.3, 1.75], [4.25, 11.04, 3.46], [9.79, 3.99, 5.25]], "P": [[7.36, 0.63, 3.73], [10.06, 5.37, 4.92], [4.89, 4.48, 3.46], [4.67, 0.13, 4.81], [3.86, 5.59, 10.78], [5.0, 9.73, 0.46]], "Si": [[3.63, 1.1, 8.92], [1.16, 0.66, 10.73], [8.4, 11.18, 9.81], [10.32, 11.24, 7.49], [11.1, 2.51, 8.67], [9.72, 4.75, 0.38], [5.3, 6.88, 1.74], [10.38, 10.03, 0.08], [0.09, 7.05, 7.11], [1.28, 9.73, 6.59], [2.98, 6.02, 7.89], [1.18, 5.46, 0.52], [3.83, 7.07, 4.22], [8.49, 2.94, 9.88], [5.55, 10.08, 8.99], [1.02, 6.56, 3.33], [8.42, 6.49, 2.63], [5.66, 1.14, 1.24], [2.26, 3.22, 7.28], [2.92, 2.51, 4.48], [5.66, 3.11, 10.3], [10.39, 8.8, 2.76], [1.11, 0.09, 3.96]]}}, "density": {"method": "The volume that VASP's r²SCAN+rVV10 gave after the learned potential's quench.", "known_error": "It was 4% from the measured density (root mean square) in 45 oxide glasses and dense films.", "g_per_cm3": 2.49}, "thermal_conductivity": {"method": "Calculated by the harmonic theory of Allen and Feldman, in r²SCAN+rVV10 without spin, by our plane-wave PAW DFT code. That relaxed the cell's atoms again at its volume, to 0.003 eV/Å, and found its force constants by perturbation theory, at 500 eV and Γ. They were interpolated to 4×4×4 wavevectors, with the long-ranged forces of the Born charges. A mode's diffusivity sums its couplings to the others by the heat flux, and we gave that sum's delta function a Gaussian's standard deviation of 1.5 meV, which is four spacings of the lower half of the modes. The modes have Bose–Einstein statistics, and the structure is frozen at every temperature. Anharmonicity, the long free paths of sound waves, any electrons' heat and a film's interfaces are left out.", "known_error": "It usually reads low, and it failed its check on films. For about 55 bulk oxide glasses at room temperature, it gave a median 0.8 of the measured value, and 0.65 to 1.1 for eight in ten. About a quarter of those were measured as diffusivities, which we multiplied by our own heat capacities. For 19 oxide and nitride films the median was 0.8 too, but that range was 0.5 to 1.6, and it predicted the changes between one laboratory's films no better than assuming none. In–Zn and In–Ga–Zn oxides read 0.45 to 0.75, and no oxide of Hf or Zr could be checked. Other temperatures are nearly unchecked, and the cold values can be much lower still, as Si₃N₄'s was at 100 K.", "at_300_k_w_per_m_k": 0.838, "along_x_y_and_z_at_300_k_w_per_m_k": [0.933, 0.752, 0.829], "by_temperature_w_per_m_k": {"100 K": 0.444, "150 K": 0.599, "200 K": 0.704, "250 K": 0.78, "300 K": 0.838, "400 K": 0.919, "500 K": 0.97, "600 K": 1.0}}, "dielectric_response": {"method": "Perturbation theory in r²SCAN+rVV10 by our DFT code, on a shifted 2×2×2 mesh, with the ions' part from the harmonic modes at Γ. One soft mode can dominate that part in a cell.", "known_error": "These weren't themselves checked against measurements. In 356 oxide cells both constants were a median 2% above those of a method in VASP, whose static constant erred by about 25% against measured oxides. That one was 1.6 to 1.8 times too high for five of nine films with much La or Zr, and only 0.4 to 0.6 of the four highest measured constants, those of Nb₂O₅, SrTa₂O₆, LaLuO₃ and a bismuth borate.", "electronic_dielectric_constant": 2.24, "static_dielectric_constant": 4.55, "mean_born_charges_e": {"Ge": 3.45, "O": -1.6, "P": 3.53, "Si": 3.29}}, "run_times": ["r²SCAN+rVV10 relaxation, perturbation theory with a field and Allen–Feldman sums in our DFT code (102 atoms): 529 s on 16 vCPUs (AMD EPYC)."]}